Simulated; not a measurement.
{"formula": "SrSnO3", "space_group": "Imma", "property": "Seebeck coefficient against doping and temperature", "of": {"carriers": "holes"}, "method": {"name": "Boltzmann equation at a constant relaxation time, on r²SCAN's bands with spin–orbit coupling", "program": "The DFT code and BoltzTraP2 26.3.1", "known_error": "In our only tests with gaps over 1 eV in r²SCAN, on three oxides and TiCoSb, whose gaps reach 2.2 eV, it fell short of all 14 measured coefficients, typically by a third."}, "notes": ["BoltzTraP2 interpolated the bands from 264 k-points that symmetry leaves distinct, and misses further points near the edges by about 1 meV.", "Each mass is that of one parabolic band with as many holes and the same conductivity or Seebeck coefficient.", "The values without an axis are for grains of all orientations side by side.", "While one sign of carrier conducts, the coefficient depends on how the relaxation time changes with energy, and not on its length. The second set of values has scattering in proportion to the density of states, which in doped crystals missed measurements by more, nearly always falling short, and sometimes had the wrong sign.", "Doping only moves the Fermi level in the static crystal's bands, which is crude at 10²¹ per cm³. Phonon drag and polarons are left out, and whether the crystal can be so doped or so heated isn't calculated.", "The remaining notes are on the crystal's structure and ground state.", "The gap in r²SCAN is typically 20 to 30% too narrow, by our tests."], "caution": "Some of these results are doubtful; see the notes after them.", "structure": {"cell": {"a": 5.717, "b": 8.05, "c": 5.763}, "sites": [["Sr", "4e", 0, 0.25, 0.4927], ["Sn", "4a", 0, 0, 0], ["O", "4e", 0, 0.25, 0.9267], ["O", "8g", 0.25, 0.0402, 0.25]], "relaxed_in": "r²SCAN", "starting_structure": "a calculated one from the Materials Project"}, "values": {"net_doping_per_cm3": [1e+18, 1e+19, 1e+20, 1e+21], "seebeck_coefficient_microvolt_per_K": {"300 K": [704, 506, 310, 129], "600 K": [780, 582, 384, 190], "900 K": [820, 621, 423, 226]}, "seebeck_coefficient_with_scattering_by_density_of_states_microvolt_per_K": {"300 K": [646, 449, 258, 97], "600 K": [735, 536, 339, 149], "900 K": [776, 578, 380, 184]}, "seebeck_coefficient_by_axis_microvolt_per_K": {"a": {"300 K": [712, 513, 316, 130], "600 K": [777, 578, 380, 184], "900 K": [812, 614, 416, 218]}, "b": {"300 K": [693, 495, 301, 132], "600 K": [793, 595, 398, 210], "900 K": [846, 648, 450, 256]}, "c": {"300 K": [701, 503, 307, 128], "600 K": [777, 579, 381, 187], "900 K": [813, 615, 417, 220]}}, "conductivity_over_relaxation_time_1e18_per_ohm_m_s": {"300 K": [0.016, 0.16, 1.6, 15], "600 K": [0.014, 0.14, 1.4, 13], "900 K": [0.011, 0.11, 1.1, 11]}, "conductivity_over_relaxation_time_by_axis_1e18_per_ohm_m_s": {"a": {"300 K": [0.022, 0.22, 2.2, 22], "600 K": [0.019, 0.19, 1.9, 18], "900 K": [0.015, 0.15, 1.5, 14]}, "b": {"300 K": [0.0088, 0.087, 0.85, 7.8], "600 K": [0.0077, 0.077, 0.77, 7.4], "900 K": [0.007, 0.07, 0.69, 6.8]}, "c": {"300 K": [0.017, 0.17, 1.6, 15], "600 K": [0.014, 0.14, 1.4, 13], "900 K": [0.011, 0.11, 1.1, 11]}}, "fermi_level_below_the_valence_band_top_eV": {"300 K": [-0.14, -0.08, -0.02, 0.06], "600 K": [-0.35, -0.23, -0.11, 0.03], "900 K": [-0.57, -0.4, -0.22, -0.02]}, "conductivity_mass_in_electron_masses": {"300 K": [1.8, 1.8, 1.8, 1.9], "600 K": [2.1, 2.1, 2.1, 2.2], "900 K": [2.5, 2.5, 2.5, 2.7]}, "seebeck_mass_in_electron_masses": {"300 K": [5.1, 5.1, 5.1, 5.0], "600 K": [4.6, 4.6, 4.6, 4.4], "900 K": [4.2, 4.2, 4.2, 4.0]}, "highest_power_factor_over_relaxation_time_1e10_W_per_m_K2_s": {"300 K": 25, "600 K": 47, "900 K": 54}, "doping_at_that_power_factor_per_cm3": {"300 K": 7e+20, "600 K": 1e+21, "900 K": 1e+21}, "seebeck_coefficient_at_that_power_factor_microvolt_per_K": {"300 K": 151, "600 K": 190, "900 K": 226}, "gap_of_these_bands_eV": 2.56}, "ground_state": {"method": "r²SCAN", "program": "dft", "energy_above_hull_meV_per_atom": 0, "magnetic_order": "none"}, "notes_on_the_results": {"notes": ["The bands have a gap of 2.56 eV, against a gap of 2.56 eV without spin–orbit coupling.", "Within 0.3 eV of their top, the valence bands have maxima at the zone-boundary point k = (0.5, 0, 0.5) (2 valleys), at the zone-boundary point k = (0, 1, 0) (one valley, 0.01 eV lower) and at a point near k = (0.05, 0, 0.22) (2 valleys, 0.22 eV lower). Here k is in the reciprocal axes of the conventional cell. Valleys with a barrier of under 15 meV between them count as one.", "The highest power factor is sought among the dopings of 10¹⁷ to 10²¹ per cm³ that give the coefficient the carriers' own sign, and leave the Fermi level within 0.5 eV of the gap. At 600 and 900 K it is still rising at one of those limits."]}, "run_times": {"this_property": ["r²SCAN+SOC single point with band energies, 3 runs (10 atoms, 4×4×4 k-mesh): from 18 s (bands at 58 k-points) to 59 s (bands at 202 k-points) on 16 vCPUs, summing to 1.8 min.", "BoltzTraP2, band interpolation and Boltzmann transport (10 atoms, 11 bands, 264 irreducible k-points): 10 s on 4 vCPUs (AMD EPYC).", "BoltzTraP2, band interpolation and search for valleys (10 atoms, 11 bands, 264 irreducible k-points): 4 s on 4 vCPUs (AMD EPYC).", "Together these used 29 vCPU-minutes."]}}